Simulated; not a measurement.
{"material": "amorphous SiO₂/largely crystalline HfO₂ with an oxide layer of 50% Lu and 50% Mg", "family": "dipole layers between amorphous silica and largely crystalline hafnia", "design": {"dopant": "Mg", "codopant": "Lu", "share": 50}, "added_cations_1e14_per_cm2": {"Lu": 3.63, "Mg": 3.63}, "method": "Learned potentials made this structure. NEP89 quenched the two films, and PET-MAD relaxed them, and then, with every mass set to 25 u, melted the middle of the stack at 5000 K, held it at 3200 K for 4.5 ps, cooled it to 1400 K in 9 ps and then to 100 K, and relaxed it. r²SCAN at 500 eV (PAW, Γ point, dipole correction) then relaxed it for up to 12 steps, towards 0.12 eV/Å. Atoms tagged 0 stayed where the potentials put them, and those tagged 2 moved as one body. The undoped stacks' and crystalline oxides' values were calculated beforehand in the DFT code, with the same PAW files. A threshold shift is the vacuum step of a blank, which is the same stack with a layer of HfO₂, less this stack's.", "check_against_measurements": "This method missed its check: for six elements, differences between mean shifts were 0.32 V off, where 0.25 was allowed and predicting no change gives 0.44. That supports a large change's direction, and not its size. The other quantities are unchecked. No measured shift was compared for Lu.", "limits": "There is no silicon channel, gate metal or fixed charge, and the layer was put at the interface by hand. The potentials have no explicit long-range electrostatics. PET-MAD's energies favour large dipoles more than r²SCAN's do, so it probably exaggerates differences between layers. The slab's free faces can set its gap. The melt's height is fixed by an assumed volume for each oxide, which the added thickness mostly repeats.", "note": "This is one small glass. Its step scatters from glass to glass by 0.6 to 1.2 V, depending on the layer, so only the mean of many is a prediction. A state's shares are as the DFT code divides it among the atoms, and another division would give other shares.", "zero_of_the_shifts": "The blank only adds HfO₂ to HfO₂, which should shift nothing, yet its vacuum step lies 0.26 ± 0.05 V from that of the stack with no layer, for an unknown cause. So the zero of these shifts is unsure by about that much, and those from the blank were mostly more negative than the measured ones.", "threshold_shift_of_all_cells_V": {"mean": -0.289, "standard_error": 0.077, "cells": 128, "mean_from_the_stack_with_no_layer": -0.025}, "r2SCAN": {"vacuum_step_hafnia_less_silica_eV": -0.954, "slab_gap_eV": 4.317, "highest_filled_state_shares": {"O": 0.91, "Si": 0.0, "Hf": 0.01, "Mg": 0.02, "Lu": 0.05}, "lowest_empty_state_shares": {"O": 0.42, "Si": 0.0, "Hf": 0.56, "Mg": 0.01, "Lu": 0.01}, "threshold_shift_V": -0.664, "largest_force_left_eV_per_angstrom": 0.103, "dopants": {"Lu": {"effective_coordination_number": 5.24, "oxygen_bond_angstrom": 2.191, "share_of_its_oxygens_on_Si": 0.36, "share_of_its_oxygens_on_Hf": 0.68}, "Mg": {"effective_coordination_number": 4.4, "oxygen_bond_angstrom": 2.041, "share_of_its_oxygens_on_Si": 0.41, "share_of_its_oxygens_on_Hf": 0.71}}, "Si_O_Si_bridges": 41, "oxygens_on_one_Si": 14, "O_O_bonds": 0}, "structure_from_the_learned_potentials": {"cell_angstrom": [10.5, 10.5, 29.0], "elements": "O O O O O O Si Si O Si Si O Si Si O O O Si O O O O O Si O Si O O O O O O Si O O Si Si Si O Si O O O O Si O O O Si O O Si Si Si O Si O O O Si O Si O O O Si O O O Si O O O Hf O Hf O O Hf O O O O O Hf Hf O O O O O O Hf O Hf O O O O Hf O O O O O O Hf Hf Hf Hf O O Hf O O O Hf Hf O O O Hf O O O Hf Hf Hf O Hf O O O Hf Hf O O Hf O O O O O Hf Mg O O Lu Lu Lu Lu O O O Mg O O Mg Mg O O O", "tags": "010010110101110000001111100001100101110110010101000011100010001111111111211221122212122212112112111122211112121122222122212122222121121112112111111111111111111111", "positions_angstrom": [[6.141, 8.973, 7.528], [10.378, 3.66, 11.934], [9.391, 1.949, 9.288], [10.166, 5.298, 6.482], [1.09, 7.909, 10.15], [6.963, 2.756, 8.64], [8.329, 3.202, 9.386], [8.976, 9.241, 12.334], [1.742, 6.793, 5.71], [4.319, 8.8, 10.74], [8.683, 5.002, 7.088], [8.276, 8.038, 11.464], [8.785, 3.729, 12.293], [1.683, 5.392, 16.233], [5.403, 3.307, 6.682], [3.148, 7.397, 7.887], [1.824, 9.548, 8.211], [3.17, 6.574, 6.482], [3.683, 3.306, 8.66], [4.172, 9.455, 9.277], [3.536, 9.912, 11.631], [8.778, 2.561, 13.406], [6.448, 6.912, 13.134], [3.425, 3.465, 10.237], [2.404, 7.836, 12.61], [0.199, 6.823, 6.232], [8.494, 9.266, 6.804], [4.538, 7.1, 5.754], [6.724, 8.22, 5.233], [1.963, 4.151, 10.464], [1.943, 6.795, 15.559], [7.877, 6.436, 6.866], [0.592, 8.653, 8.798], [4.101, 7.164, 10.453], [10.077, 9.801, 9.281], [9.031, 0.386, 9.792], [1.069, 7.667, 11.767], [6.782, 7.518, 11.616], [7.638, 0.006, 9.042], [6.917, 5.474, 13.805], [4.735, 2.162, 15.747], [3.407, 5.007, 6.734], [8.854, 4.558, 8.661], [0.654, 6.083, 11.883], [5.357, 8.448, 6.171], [8.271, 5.092, 12.985], [4.016, 9.436, 6.513], [5.812, 8.783, 11.384], [8.147, 7.855, 6.022], [7.968, 3.675, 6.402], [6.979, 1.038, 6.695], [7.304, 10.127, 7.516], [3.234, 0.954, 12.036], [5.052, 5.874, 10.092], [8.199, 9.316, 13.754], [4.506, 4.257, 7.649], [0.11, 7.644, 7.634], [5.345, 5.358, 8.563], [4.469, 4.565, 10.866], [3.329, 9.028, 7.961], [9.567, 7.525, 5.254], [6.842, 2.643, 7.03], [7.962, 3.47, 10.939], [8.909, 0.135, 11.414], [3.111, 4.527, 16.241], [7.217, 5.174, 16.744], [3.642, 2.019, 10.874], [1.961, 8.229, 18.724], [6.529, 6.28, 10.622], [1.245, 4.606, 11.837], [10.495, 8.693, 12.461], [1.629, 1.139, 12.264], [10.342, 3.53, 23.766], [3.346, 9.523, 18.164], [4.842, 8.244, 18.382], [10.34, 10.221, 22.24], [5.09, 9.102, 21.953], [7.226, 7.602, 19.358], [3.149, 3.996, 18.35], [5.09, 6.38, 21.754], [5.091, 3.851, 21.944], [6.838, 3.531, 23.763], [0.398, 4.475, 15.792], [8.59, 9.106, 21.947], [4.992, 1.479, 19.712], [6.84, 4.969, 22.234], [10.342, 6.337, 23.705], [10.338, 1.087, 23.717], [6.914, 5.087, 20.177], [1.589, 9.101, 21.948], [10.309, 5.081, 20.112], [3.549, 10.477, 19.996], [1.589, 7.628, 23.337], [2.88, 10.122, 16.145], [1.134, 0.905, 16.299], [8.591, 3.856, 21.951], [5.253, 0.346, 17.945], [1.573, 0.282, 18.279], [9.854, 1.962, 16.752], [6.71, 9.168, 18.309], [5.098, 1.13, 21.756], [8.59, 6.383, 21.751], [3.337, 8.777, 23.767], [7.063, 2.194, 18.935], [1.382, 5.353, 17.882], [0.115, 9.535, 16.56], [6.223, 2.094, 17.03], [1.59, 2.382, 23.342], [8.616, 6.088, 19.648], [5.089, 7.63, 23.34], [10.494, 0.603, 14.553], [7.26, 3.636, 16.18], [10.342, 4.967, 22.234], [3.341, 6.334, 23.709], [1.594, 6.378, 21.751], [10.338, 8.778, 23.764], [3.34, 10.215, 22.239], [0.108, 9.19, 18.514], [6.839, 6.337, 23.708], [6.84, 8.779, 23.766], [8.591, 1.135, 21.756], [1.356, 1.624, 19.735], [1.592, 3.849, 21.947], [7.272, 6.053, 15.308], [3.341, 3.528, 23.764], [3.341, 4.967, 22.234], [8.589, 7.633, 23.336], [5.092, 2.383, 23.338], [3.343, 1.086, 23.709], [8.535, 1.116, 19.671], [1.586, 1.128, 21.759], [6.742, 10.463, 20.132], [4.07, 1.353, 13.362], [6.84, 10.221, 22.241], [0.58, 2.172, 13.526], [10.394, 10.484, 20.151], [5.93, 5.602, 17.55], [8.59, 2.383, 23.343], [4.767, 8.901, 14.636], [8.607, 5.182, 17.682], [6.844, 1.088, 23.716], [1.934, 2.2, 14.986], [9.992, 7.499, 19.198], [10.247, 3.714, 17.58], [7.106, 2.632, 14.416], [1.597, 2.742, 17.874], [4.863, 3.03, 18.281], [8.746, 10.259, 15.678], [5.347, 6.374, 19.468], [3.73, 3.392, 14.424], [2.773, 8.392, 14.575], [10.045, 2.496, 19.436], [3.146, 2.558, 19.941], [7.274, 8.809, 16.456], [6.573, 8.251, 14.733], [5.914, 4.214, 13.819], [7.038, 1.021, 15.518], [1.341, 6.447, 19.617], [4.57, 0.322, 15.018], [3.359, 5.366, 19.803], [8.612, 10.202, 18.232], [2.04, 3.996, 13.098]]}, "structure_after_r2SCAN": {"cell_angstrom": [10.5, 10.5, 29.0], "elements": "O O O O O O Si Si O Si Si O Si Si O O O Si O O O O O Si O Si O O O O O O Si O O Si Si Si O Si O O O O Si O O O Si O O Si Si Si O Si O O O Si O Si O O O Si O O O Si O O O Hf O Hf O O Hf O O O O O Hf Hf O O O O O O Hf O Hf O O O O Hf O O O O O O Hf Hf Hf Hf O O Hf O O O Hf Hf O O O Hf O O O Hf Hf Hf O Hf O O O Hf Hf O O Hf O O O O O Hf Mg O O Lu Lu Lu Lu O O O Mg O O Mg Mg O O O", "tags": "010010110101110000001111100001100101110110010101000011100010001111111111211221122212122212112112111122211112121122222122212122222121121112112111111111111111111111", "positions_angstrom": [[6.141, 8.973, 7.528], [10.397, 3.66, 11.933], [9.391, 1.949, 9.288], [10.166, 5.298, 6.482], [1.109, 7.912, 10.146], [6.963, 2.756, 8.64], [8.331, 3.2, 9.388], [8.997, 9.239, 12.323], [1.742, 6.793, 5.71], [4.337, 8.799, 10.741], [8.683, 5.002, 7.088], [8.299, 8.037, 11.448], [8.806, 3.728, 12.293], [1.732, 5.386, 16.25], [5.403, 3.307, 6.682], [3.148, 7.397, 7.887], [1.824, 9.548, 8.211], [3.17, 6.574, 6.482], [3.683, 3.306, 8.66], [4.172, 9.455, 9.277], [3.554, 9.914, 11.631], [8.79, 2.569, 13.413], [6.485, 6.914, 13.136], [3.431, 3.466, 10.24], [2.421, 7.821, 12.618], [0.199, 6.823, 6.232], [8.494, 9.266, 6.804], [4.538, 7.1, 5.754], [6.724, 8.22, 5.233], [1.97, 4.149, 10.461], [1.992, 6.804, 15.594], [7.877, 6.436, 6.866], [0.592, 8.653, 8.798], [4.118, 7.165, 10.452], [10.077, 9.801, 9.281], [9.033, 0.387, 9.793], [1.088, 7.666, 11.764], [6.806, 7.514, 11.611], [7.638, 0.006, 9.042], [6.966, 5.476, 13.804], [4.79, 2.173, 15.732], [3.407, 5.007, 6.734], [8.854, 4.558, 8.661], [0.656, 6.088, 11.869], [5.357, 8.448, 6.171], [8.316, 5.106, 12.974], [4.016, 9.436, 6.513], [5.836, 8.78, 11.372], [8.147, 7.855, 6.022], [7.968, 3.675, 6.402], [6.979, 1.038, 6.695], [7.304, 10.127, 7.516], [3.255, 0.956, 12.037], [5.064, 5.872, 10.096], [8.236, 9.309, 13.749], [4.506, 4.257, 7.649], [0.11, 7.644, 7.634], [5.345, 5.358, 8.563], [4.479, 4.563, 10.864], [3.329, 9.028, 7.961], [9.567, 7.525, 5.254], [6.842, 2.643, 7.03], [7.976, 3.466, 10.942], [8.915, 0.137, 11.414], [3.153, 4.518, 16.239], [7.264, 5.143, 16.739], [3.653, 2.018, 10.872], [2.018, 8.208, 18.713], [6.542, 6.273, 10.624], [1.256, 4.612, 11.835], [10.521, 8.703, 12.444], [1.652, 1.143, 12.273], [10.394, 3.473, 23.755], [3.399, 9.499, 18.151], [4.886, 8.216, 18.39], [10.392, 10.163, 22.23], [5.142, 9.045, 21.942], [7.281, 7.575, 19.351], [3.204, 3.96, 18.354], [5.142, 6.323, 21.743], [5.143, 3.794, 21.933], [6.89, 3.474, 23.752], [0.44, 4.477, 15.815], [8.642, 9.048, 21.937], [5.041, 1.445, 19.71], [6.892, 4.912, 22.223], [10.395, 6.279, 23.695], [10.39, 1.03, 23.706], [6.967, 5.044, 20.169], [1.641, 9.044, 21.938], [10.353, 5.03, 20.084], [3.587, 10.445, 19.983], [1.641, 7.571, 23.327], [2.936, 10.132, 16.136], [1.178, 0.902, 16.295], [8.643, 3.798, 21.941], [5.298, 0.316, 17.936], [1.619, 0.255, 18.264], [9.898, 1.952, 16.77], [6.754, 9.135, 18.303], [5.15, 1.072, 21.746], [8.642, 6.326, 21.74], [3.389, 8.719, 23.757], [7.111, 2.15, 18.936], [1.448, 5.331, 17.896], [0.177, 9.515, 16.544], [6.265, 2.064, 17.032], [1.642, 2.324, 23.331], [8.662, 6.058, 19.645], [5.142, 7.572, 23.33], [10.522, 0.61, 14.556], [7.3, 3.605, 16.181], [10.394, 4.91, 22.224], [3.393, 6.277, 23.699], [1.647, 6.321, 21.741], [10.39, 8.721, 23.754], [3.392, 10.158, 22.229], [0.163, 9.15, 18.497], [6.891, 6.28, 23.698], [6.892, 8.722, 23.755], [8.643, 1.078, 21.746], [1.417, 1.576, 19.732], [1.644, 3.791, 21.937], [7.331, 6.028, 15.311], [3.393, 3.471, 23.754], [3.393, 4.909, 22.224], [8.641, 7.576, 23.325], [5.144, 2.326, 23.328], [3.395, 1.029, 23.698], [8.588, 1.073, 19.661], [1.638, 1.071, 21.748], [6.797, 10.415, 20.12], [4.097, 1.356, 13.356], [6.892, 10.164, 22.23], [0.6, 2.176, 13.534], [10.444, 10.428, 20.137], [5.973, 5.57, 17.544], [8.643, 2.325, 23.332], [4.805, 8.9, 14.61], [8.65, 5.16, 17.676], [6.897, 1.031, 23.706], [1.962, 2.207, 14.979], [10.048, 7.468, 19.199], [10.298, 3.701, 17.609], [7.109, 2.606, 14.408], [1.647, 2.716, 17.881], [4.91, 2.988, 18.27], [8.793, 10.237, 15.693], [5.4, 6.347, 19.464], [3.753, 3.395, 14.422], [2.796, 8.417, 14.595], [10.101, 2.442, 19.441], [3.2, 2.526, 19.939], [7.314, 8.777, 16.451], [6.61, 8.258, 14.724], [5.953, 4.223, 13.814], [7.057, 0.98, 15.501], [1.391, 6.421, 19.62], [4.643, 0.324, 15.004], [3.419, 5.329, 19.807], [8.663, 10.176, 18.206], [2.061, 4.021, 13.096]]}, "run_times": ["melt and quench of 2 cells with the learned potential PET-MAD, 64 runs (162 atoms): 2,270 to 4,951 s each on 4 vCPUs (AMD EPYC, Intel Xeon).", "r²SCAN relaxation, 128 runs (162 atoms): 87 to 965 s each on 16 vCPUs (AMD EPYC, Intel Xeon).", "HSE06 single point, 4 runs (162 atoms): 624 to 1,263 s each on 16 vCPUs (AMD EPYC, Intel Xeon)."]}